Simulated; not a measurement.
{"formula": "Sr2CoTeO6", "space_group": "P2_1/c", "property": "vacancy", "of": {"defect": "Te vacancy", "charge": 0}, "method": {"name": "r²SCAN+U (U = 2.3 eV on Co) supercell, relaxed in a fixed cell", "program": "dft", "known_error": ""}, "notes": ["It is in an antiferromagnetic supercell of 80 atoms that repeats every 11.2 Å.", "No start put an electron or a hole on a chosen atom, so a lower state in which one is trapped may have been missed.", "In the compound the chemical potential of Te is at most its element's, and wherever it is lower, the vacancy costs less by as much.", "Only the neutral defect was calculated, though in a crystal with a gap a charged one may cost less.", "The values leave out spin–orbit coupling.", "The remaining notes are on the crystal's structure and ground state.", "In our tests on oxides, the gap in r²SCAN with a U missed measured ones by 0.5 eV on average, and was about as often too wide as too narrow.", "r²SCAN+U can choose the wrong magnetic order, or give one to a crystal that really has none."], "caution": "Some of these results are doubtful; see the notes after them.", "structure": {"cell": {"a": 5.654, "b": 5.622, "c": 9.744, "beta": 125.37}, "sites": [["Sr", "4e", 0.2533, 0.0151, 0.7503], ["Co", "2a", 0, 0, 0], ["Te", "2d", 0.5, 0, 0.5], ["O", "4e", 0.2047, 0.0064, 0.261], ["O", "4e", 0.269, 0.7174, 0.0293], ["O", "4e", 0.3143, 0.2374, 0.0295]], "relaxed_in": "r²SCAN+U (U = 2.3 eV on Co)", "starting_structure": "a calculated one from the Materials Project"}, "values": {"formation_energy_with_its_atom_put_in_its_element_eV": 9.36, "the_same_with_no_atom_moved_eV": 12.91, "element_as": "trigonal Te (space group P3_121)", "change_of_net_moment_muB": 2.0}, "ground_state": {"method": "r²SCAN+U", "program": "dft", "energy_above_hull_meV_per_atom": 0, "magnetic_order": "antiferromagnetic"}, "notes_on_the_results": {"notes": ["Those differ slightly, which adds to the error of any difference between the runs, and can by itself fail a check.", "A magnetic order or a slight distortion makes its Te atoms unlike, and this is the cheapest that was calculated.", "Relaxing moves the nearest atoms: 6 O by between 0.62 Å inwards and 0.37 Å outwards. That counts only the distance from the site, and the whole move is up to 1.38 Å. The distances that shorten by 0.4 Å or more, to under 3.6 Å, are 1 O–O from 2.71 to 1.42 Å, 1 O–Sr from 4.77 to 3.26 Å, 1 O–Sr from 4.71 to 3.53 Å, 1 Co–O from 4.26 to 3.13 Å, 1 O–O from 3.68 to 3.13 Å and 1 O–O from 3.85 to 3.27 Å.", "The crystal's gap in r²SCAN+U is 2.49 eV, and the vacancy leaves 2.0 electrons in it, about 0.3 eV above the valence band, and 1.0 empty states in it, about 1.0 eV above the valence band, and 5.0 empty states in it, about 1.7 eV above the valence band. Further empty levels lie down to about 0.2 eV under the conduction band, and further filled levels lie up to about 0.2 eV above the valence band.", "A learned potential (PET-OMat) gave DFT its first guesses, and found no other low minimum by pushing the atoms around this vacancy. 18 further starting structures for DFT had a new bond or two between the vacancy's anions, or one anion moved into the empty site. One of the first kind gave the lowest form. Also relaxed: Te from the undistorted crystal, 0.16 eV higher (its largest move is O's 0.40 Å and its shortest new contact is O–Sr at 2.76 Å); another Te from the undistorted crystal, 0.16 eV higher (its largest move is O's 0.40 Å and its shortest new contact is O–Sr at 2.77 Å); another Te from its first guess, 0.20 eV higher (its largest move is O's 0.63 Å and its shortest new contact is O–Sr at 2.54 Å); Te from its first guess, 0.21 eV higher; Te from a starting structure with an anion in the empty site, 0.21 eV higher; Te from a starting structure with an anion in the empty site, 0.25 eV higher; another Te from a starting structure with an anion in the empty site, 0.29 eV higher; Te from a starting structure with an anion in the empty site, 0.34 eV higher; another Te from a starting structure with an anion in the empty site, 0.43 eV higher; Te from a starting structure with bonded anions, 0.52 eV higher; another Te from a starting structure with bonded anions, 0.52 eV higher; another Te from a starting structure with bonded anions, 0.57 eV higher; and 7 more."]}, "run_times": {"this_property": ["The learned potential PET-OMat, relaxations of a supercell with a vacancy (79 atoms, 2 defect positions): 3.8 min on 16 vCPUs (AMD EPYC).", "r²SCAN+U relaxation in a fixed cell, 22 runs (9 k-points, spin-polarised): from 1.9 min (80 atoms, 5 steps) to 17 min (79 atoms, 25 steps) on 16 vCPUs (AMD EPYC), summing to 3.0 h.", "r²SCAN+U single point, 2 runs (40 atoms, spin-polarised): 48 s (18 k-points) and 96 s (32 k-points) on 4 vCPUs.", "r²SCAN+U single point, 4 runs (79 atoms, spin-polarised): from 59 s to 1.9 min (both of those: 9 k-points) on 16 vCPUs (AMD EPYC), summing to 5.9 min.", "r²SCAN+U relaxation in a fixed cell, with its SCF unconverged (79 atoms, 9 k-points, spin-polarised, 9 steps): 71 min on 16 vCPUs (AMD EPYC).", "r²SCAN+U relaxation in a fixed cell (79 atoms, 9 k-points, spin-polarised, 16 steps): 2.2 h on 32 vCPUs (AMD EPYC).", "Together these used 139 vCPU-hours.", "Its runs, timed or not, include those on the perfect crystal, but not any shared ones behind its element's energy."]}}